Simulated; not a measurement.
{"material": "amorphous SiO₂/largely crystalline HfO₂ with an oxide layer of 75% Ac and 25% Eu", "family": "dipole layers between amorphous silica and largely crystalline hafnia", "design": {"dopant": "Eu", "codopant": "Ac", "share": 75}, "added_cations_1e14_per_cm2": {"Ac": 5.44, "Eu": 1.81}, "method": "Learned potentials made this structure. NEP89 quenched the two films, and PET-MAD relaxed them, and then, with every mass set to 25 u, melted the middle of the stack at 5000 K, held it at 3200 K for 4.5 ps, cooled it to 1400 K in 9 ps and then to 100 K, and relaxed it. r²SCAN in VASP at 420 eV (PAW, Γ point, dipole correction) then relaxed it for up to 12 steps, towards 0.12 eV/Å. Atoms tagged 0 stayed where the potentials put them, and those tagged 2 moved as one body. A threshold shift is the vacuum step of a blank, which is the same stack with a layer of HfO₂, less this stack's. The learned potential is poor for open 4f shells, so it melted Y in place of Eu, and only the DFT relaxation tells the two apart. There Eu is trivalent, with its 4f electrons held in the core, so their levels are left out of the gap. Our DFT code has no PAW file of Eu, Gd or Yb with 4f in the core, so VASP calculated these cells. The undoped ones are our DFT code's.", "check_against_measurements": "This method missed its check: for six elements, differences between mean shifts were 0.32 V off, where 0.25 was allowed and predicting no change gives 0.44. That supports a large change's direction, and not its size. The other quantities are unchecked. No measured shift was compared for Ac. No measured shift was compared for Eu.", "limits": "There is no silicon channel, gate metal or fixed charge, and the layer was put at the interface by hand. The potentials have no explicit long-range electrostatics. PET-MAD's energies favour large dipoles more than r²SCAN's do, so it probably exaggerates differences between layers. The slab's free faces can set its gap. The melt's height is fixed by an assumed volume for each oxide, which the added thickness mostly repeats.", "note": "This is one small glass. Its step scatters from glass to glass by 0.6 to 1.2 V, depending on the layer, so only the mean of many is a prediction. A state's shares are of its weight inside VASP's PAW spheres, and another division would give other shares.", "zero_of_the_shifts": "The blank only adds HfO₂ to HfO₂, which should shift nothing, yet its vacuum step lies 0.26 ± 0.05 V from that of the stack with no layer, for an unknown cause. So the zero of these shifts is unsure by about that much, and those from the blank were mostly more negative than the measured ones.", "threshold_shift_of_all_cells_V": {"mean": -0.591, "standard_error": 0.068, "cells": 127, "mean_from_the_stack_with_no_layer": -0.326}, "r2SCAN": {"vacuum_step_hafnia_less_silica_eV": -1.305, "slab_gap_eV": 3.284, "highest_filled_state_shares": {"Si": 0.0, "O": 0.96, "Hf": 0.0, "Ac": 0.03, "Eu": 0.01}, "lowest_empty_state_shares": {"Si": 0.0, "O": 0.12, "Hf": 0.87, "Ac": 0.0, "Eu": 0.0}, "threshold_shift_V": -0.716, "largest_force_left_eV_per_angstrom": 0.434, "dopants": {"Ac": {"effective_coordination_number": 5.25, "oxygen_bond_angstrom": 2.526, "share_of_its_oxygens_on_Si": 0.61, "share_of_its_oxygens_on_Hf": 0.3}, "Eu": {"effective_coordination_number": 5.46, "oxygen_bond_angstrom": 2.358, "share_of_its_oxygens_on_Si": 0.22, "share_of_its_oxygens_on_Hf": 0.67}}, "Si_O_Si_bridges": 40, "oxygens_on_one_Si": 16, "O_O_bonds": 0}, "structure_from_the_learned_potentials": {"cell_angstrom": [10.5, 10.5, 29.0], "elements": "Si O O Si O O Si O O O O O O O O O O O Si Si O Si O O O O Si Si O O Si O O Si Si O Si O Si Si O O O O Si Si O O O O O O O Si Si O O O Si Si Si O O Si O O O Si O O O Si O Hf Hf O Hf O O O Hf O O Hf O O O O O O Hf Hf Hf O O O O Hf O Hf Hf O O Hf Hf O O Hf O Hf Hf O Hf O Hf O Hf O O O O O Hf O O Hf O O O Hf O O O O O O O O O O O Hf O Hf O O Ac Ac O O Ac Ac O Eu O O O Ac O O O Eu Ac O", "tags": "11011001011100100110111101100100010001010000011110010010001101101000101011122212211221222112121122221112122112222112111122112212112121122122111211111111111111111111", "positions_angstrom": [[5.23, 9.582, 10.734], [3.388, 6.699, 9.542], [6.627, 9.704, 5.148], [1.877, 2.348, 12.032], [7.6, 6.446, 12.008], [6.718, 4.893, 7.342], [4.509, 2.993, 8.055], [5.868, 2.968, 8.975], [7.6, 8.615, 7.44], [3.422, 2.209, 12.531], [5.518, 5.571, 10.606], [9.996, 8.85, 12.74], [5.556, 5.339, 5.005], [1.045, 4.351, 5.666], [4.047, 9.9, 9.669], [8.348, 3.036, 8.005], [1.243, 9.675, 5.279], [7.718, 4.713, 9.884], [2.96, 7.156, 13.346], [0.204, 8.68, 6.056], [5.057, 8.013, 11.156], [4.664, 8.992, 16.741], [2.004, 8.267, 12.597], [0.184, 6.515, 11.606], [4.457, 6.346, 7.124], [9.917, 2.668, 10.381], [4.298, 6.607, 10.861], [7.862, 9.688, 6.225], [9.864, 2.401, 5.968], [2.138, 6.294, 14.416], [4.021, 10.445, 8.165], [7.293, 3.114, 5.557], [2.915, 6.08, 5.032], [0.666, 2.301, 9.439], [3.371, 5.82, 8.187], [4.822, 3.277, 6.476], [7.117, 3.914, 8.586], [0.483, 0.677, 9.077], [1.555, 5.878, 5.921], [7.09, 6.082, 10.559], [3.652, 4.265, 8.605], [3.831, 10.454, 5.044], [1.917, 5.953, 7.502], [3.85, 1.557, 8.254], [6.113, 4.17, 6.003], [0.554, 8.037, 11.796], [7.389, 7.259, 9.51], [5.002, 5.4, 18.205], [5.284, 10.381, 12.102], [1.891, 1.73, 5.897], [5.171, 9.845, 7.183], [1.096, 3.544, 12.75], [8.015, 0.734, 6.714], [0.844, 2.901, 6.402], [4.498, 5.933, 16.714], [9.223, 9.119, 5.547], [2.683, 10.059, 7.329], [0.941, 3.118, 8.015], [0.13, 9.602, 9.111], [7.637, 8.767, 9.048], [2.395, 0.167, 5.842], [4.153, 8.076, 13.899], [6.608, 9.731, 9.865], [8.362, 2.306, 6.534], [0.809, 8.852, 10.362], [4.749, 7.971, 5.126], [0.517, 7.113, 5.664], [4.431, 6.442, 5.51], [9.023, 9.499, 9.506], [0.293, 8.938, 7.662], [1.975, 2.494, 10.381], [5.069, 9.499, 5.584], [10.287, 0.374, 20.392], [6.08, 2.122, 19.8], [1.809, 0.378, 17.306], [3.726, 9.129, 22.176], [4.844, 7.381, 22.464], [6.209, 0.378, 23.937], [0.468, 9.464, 18.201], [3.725, 5.634, 22.176], [4.841, 0.38, 22.462], [2.355, 7.308, 19.605], [10.369, 7.392, 20.259], [7.507, 9.123, 23.565], [3.726, 2.132, 22.174], [5.544, 7.335, 20.279], [8.977, 5.627, 22.176], [6.253, 2.124, 21.978], [8.651, 0.374, 23.987], [8.163, 8.942, 19.336], [0.998, 5.79, 15.943], [2.258, 9.128, 23.569], [1.121, 5.762, 19.877], [3.402, 3.882, 23.988], [10.068, 2.057, 18.41], [2.172, 2.306, 17.837], [8.651, 3.872, 23.986], [4.841, 3.882, 22.462], [8.656, 7.376, 23.993], [7.504, 2.123, 23.563], [3.638, 3.69, 18.352], [8.052, 3.564, 16.864], [5.282, 1.669, 14.505], [2.256, 2.13, 23.564], [6.263, 9.164, 19.859], [0.96, 3.88, 23.938], [8.978, 9.123, 22.176], [1.361, 9.0, 19.96], [7.921, 5.87, 18.583], [10.095, 7.375, 22.468], [10.091, 3.875, 22.463], [1.007, 9.118, 21.985], [7.506, 5.624, 23.565], [7.48, 3.687, 19.824], [9.134, 0.156, 18.69], [3.408, 7.382, 23.995], [1.081, 2.157, 19.815], [8.087, 7.195, 15.737], [7.376, 1.026, 18.763], [5.229, 0.357, 20.386], [6.254, 9.122, 21.981], [6.214, 7.376, 23.938], [7.804, 5.157, 15.623], [4.948, 3.896, 20.266], [6.21, 3.878, 23.936], [2.256, 5.63, 23.568], [2.183, 0.348, 19.507], [1.003, 2.124, 21.98], [7.85, 2.319, 12.36], [9.016, 3.991, 18.57], [6.254, 5.625, 21.98], [5.037, 2.349, 18.105], [1.004, 5.624, 21.982], [10.282, 3.91, 20.296], [1.0, 0.233, 15.536], [3.402, 0.381, 23.987], [8.976, 2.123, 22.172], [0.136, 5.422, 18.045], [0.964, 7.375, 23.944], [0.96, 0.38, 23.938], [0.311, 7.56, 16.235], [6.297, 5.486, 19.799], [8.811, 9.898, 16.856], [10.092, 0.374, 22.463], [5.673, 5.608, 15.679], [8.081, 10.162, 14.149], [6.64, 8.092, 13.807], [9.58, 4.532, 12.313], [5.448, 9.208, 18.104], [3.55, 6.128, 12.198], [6.989, 1.022, 15.914], [9.232, 0.629, 11.825], [3.076, 5.018, 16.762], [9.152, 7.585, 17.776], [3.421, 10.035, 16.603], [4.071, 7.484, 16.7], [9.894, 5.028, 15.151], [3.398, 0.146, 13.793], [1.145, 0.925, 12.434], [7.408, 4.496, 13.9], [5.68, 9.441, 15.573], [9.956, 9.274, 14.999], [5.734, 3.096, 12.725], [2.271, 3.971, 19.802]]}, "structure_after_r2SCAN": {"cell_angstrom": [10.5, 10.5, 29.0], "elements": "Si O O Si O O Si O O O O O O O O O O O Si Si O Si O O O O Si Si O O Si O O Si Si O Si O Si Si O O O O Si Si O O O O O O O Si Si O O O Si Si Si O O Si O O O Si O O O Si O Hf Hf O Hf O O O Hf O O Hf O O O O O O Hf Hf Hf O O O O Hf O Hf Hf O O Hf Hf O O Hf O Hf Hf O Hf O Hf O Hf O O O O O Hf O O Hf O O O Hf O O O O O O O O O O O Hf O Hf O O Ac Ac O O Ac Ac O Eu O O O Ac O O O Eu Ac O", "tags": "11011001011100100110111101100100010001010000011110010010001101101000101011122212211221222112121122221112122112222112111122112212112121122122111211111111111111111111", "positions_angstrom": [[5.316, 9.62, 10.689], [3.394, 6.769, 9.482], [6.627, 9.704, 5.148], [1.767, 2.212, 12.125], [7.482, 6.31, 12.073], [6.718, 4.893, 7.342], [4.509, 2.993, 8.055], [5.873, 2.961, 8.949], [7.6, 8.615, 7.44], [3.344, 2.134, 12.563], [5.436, 5.582, 10.614], [9.689, 8.883, 12.5], [5.556, 5.339, 5.005], [1.045, 4.351, 5.666], [4.082, 9.945, 9.686], [8.348, 3.036, 8.005], [1.243, 9.675, 5.279], [7.702, 4.774, 9.833], [2.929, 7.326, 13.329], [0.204, 8.68, 6.056], [5.135, 8.042, 11.057], [5.208, 9.072, 16.604], [1.694, 8.308, 12.81], [0.11, 6.576, 11.454], [4.457, 6.346, 7.124], [9.901, 2.762, 10.295], [4.264, 6.698, 10.821], [7.862, 9.688, 6.225], [9.864, 2.401, 5.968], [2.379, 6.36, 14.472], [4.021, 10.445, 8.165], [7.293, 3.114, 5.557], [2.915, 6.08, 5.032], [0.661, 2.272, 9.425], [3.371, 5.82, 8.187], [4.822, 3.277, 6.476], [7.117, 3.914, 8.586], [0.355, 0.695, 8.994], [1.555, 5.878, 5.921], [7.02, 6.064, 10.574], [3.652, 4.265, 8.605], [3.831, 10.454, 5.044], [1.917, 5.953, 7.502], [3.85, 1.557, 8.254], [6.113, 4.17, 6.003], [0.404, 8.098, 11.737], [7.343, 7.288, 9.584], [5.412, 5.556, 18.02], [5.588, 10.351, 12.067], [1.891, 1.73, 5.897], [5.171, 9.845, 7.183], [1.032, 3.494, 12.722], [8.015, 0.734, 6.714], [0.844, 2.901, 6.402], [4.771, 5.995, 16.537], [9.223, 9.119, 5.547], [2.683, 10.059, 7.329], [0.941, 3.118, 8.015], [0.143, 9.605, 9.113], [7.662, 8.746, 9.036], [2.395, 0.167, 5.842], [4.177, 8.252, 13.71], [6.653, 9.799, 9.757], [8.362, 2.306, 6.534], [0.894, 8.934, 10.368], [4.749, 7.971, 5.126], [0.517, 7.113, 5.664], [4.431, 6.442, 5.51], [9.057, 9.403, 9.508], [0.293, 8.938, 7.662], [1.907, 2.269, 10.447], [5.069, 9.499, 5.584], [10.595, 0.616, 20.234], [6.449, 2.34, 19.628], [2.366, 0.557, 17.318], [4.099, 9.352, 22.016], [5.216, 7.603, 22.305], [6.582, 0.6, 23.777], [0.858, 9.791, 18.0], [4.098, 5.857, 22.016], [5.214, 0.602, 22.302], [2.662, 7.549, 19.417], [10.742, 7.614, 20.209], [7.88, 9.346, 23.406], [4.099, 2.354, 22.014], [5.92, 7.583, 20.134], [9.35, 5.849, 22.017], [6.626, 2.346, 21.819], [9.024, 0.596, 23.828], [8.616, 9.252, 19.201], [1.094, 6.113, 15.928], [2.631, 9.35, 23.41], [1.449, 6.01, 19.72], [3.775, 4.104, 23.829], [10.396, 2.362, 18.295], [2.568, 2.496, 17.864], [9.024, 4.094, 23.826], [5.214, 4.105, 22.302], [9.029, 7.598, 23.834], [7.876, 2.345, 23.403], [3.975, 3.925, 18.318], [8.241, 3.716, 16.896], [5.402, 1.921, 14.519], [2.629, 2.352, 23.405], [6.71, 9.399, 19.687], [1.333, 4.103, 23.778], [9.351, 9.346, 22.016], [1.624, 9.198, 19.8], [8.22, 6.115, 18.444], [10.468, 7.598, 22.308], [10.464, 4.097, 22.303], [1.38, 9.341, 21.825], [7.879, 5.847, 23.406], [7.807, 3.928, 19.7], [9.536, 0.443, 18.455], [3.78, 7.605, 23.836], [1.412, 2.404, 19.674], [7.896, 7.248, 15.495], [7.729, 1.225, 18.631], [5.623, 0.544, 20.21], [6.627, 9.344, 21.821], [6.587, 7.598, 23.779], [7.903, 5.177, 15.547], [5.284, 4.116, 20.135], [6.583, 4.101, 23.777], [2.628, 5.853, 23.408], [2.514, 0.55, 19.515], [1.376, 2.346, 21.821], [7.431, 2.611, 11.834], [9.343, 4.287, 18.461], [6.627, 5.848, 21.82], [5.37, 2.566, 17.996], [1.377, 5.846, 21.823], [10.603, 4.16, 20.175], [1.718, 0.581, 15.494], [3.775, 0.604, 23.827], [9.348, 2.345, 22.013], [0.463, 5.682, 17.941], [1.337, 7.597, 23.784], [1.333, 0.602, 23.778], [0.367, 7.909, 15.877], [6.637, 5.718, 19.628], [9.176, 10.266, 16.593], [10.465, 0.597, 22.303], [5.746, 5.362, 15.433], [8.415, 10.696, 13.955], [7.012, 8.419, 13.513], [9.556, 4.536, 12.17], [6.274, 9.111, 17.799], [3.393, 6.326, 12.101], [7.283, 1.453, 15.759], [8.8, 0.845, 11.531], [3.31, 5.238, 16.811], [9.06, 7.999, 17.233], [3.969, 10.074, 16.882], [4.604, 7.586, 16.457], [9.977, 5.306, 15.29], [3.784, 0.252, 13.943], [0.888, 0.877, 12.606], [7.749, 4.071, 14.027], [5.95, 9.694, 15.322], [10.515, 9.96, 14.486], [5.56, 3.517, 12.815], [2.59, 4.228, 19.722]]}, "run_times": ["melt and quench of 2 cells with the learned potential PET-MAD, 64 runs (164 atoms): 3,180 to 7,196 s each on 4 vCPUs (AMD EPYC).", "r²SCAN relaxation in VASP, 128 runs (164 atoms): 1,221 to 12,076 s each on 16 vCPUs (AMD EPYC, Intel Xeon).", "HSE06 single point in VASP, 4 runs (164 atoms): 1,514 to 2,201 s each on 16 vCPUs (AMD EPYC)."]}